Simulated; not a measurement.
{"formula": "C20H14N2O8", "space_group": "P-1", "property": "band gap", "method": {"name": "HSE06, without phonons or spin–orbit coupling, but for the values that name the coupling", "program": "dft", "known_error": ""}, "notes": ["Coordinates of k are in the reciprocal axes of the conventional cell."], "values": {"band_gap_eV": 2.29, "gap_type": "direct", "valence_top_at": "zone-boundary point k = (0.5, 0, 0.5)", "conduction_bottom_at": "zone-boundary point k = (0.5, 0, 0.5)", "least_direct_gap_eV": 2.29, "band_gap_with_spin_orbit_eV": 2.29}, "structure": {"cell": {"a": 3.629, "b": 10.012, "c": 12.196, "alpha": 67.95, "beta": 83.53, "gamma": 84.18}, "sites": [["C", "2i", 0.034, 0.2123, 0.2861], ["C", "2i", 0.0462, 0.659, 0.321], ["C", "2i", 0.0966, 0.9774, 0.4589], ["C", "2i", 0.1134, 0.7295, 0.1888], ["C", "2i", 0.1142, 0.29, 0.1677], ["C", "2i", 0.1684, 0.0673, 0.3347], ["C", "2i", 0.2879, 0.5373, 0.3171], ["C", "2i", 0.3677, 0.6018, 0.1907], ["C", "2i", 0.3788, 0.0071, 0.2588], ["C", "2i", 0.4502, 0.0898, 0.1403], ["H", "2i", 0.015, 0.4016, 0.1253], ["H", "2i", 0.1345, 0.7344, 0.6615], ["H", "2i", 0.2092, 0.8664, 0.4832], ["H", "2i", 0.2754, 0.3869, 0.4774], ["H", "2i", 0.3796, 0.2961, 0.0092], ["H", "2i", 0.3846, 0.9501, 0.9219], ["H", "2i", 0.4926, 0.8962, 0.2929], ["O", "2i", 0.005, 0.8409, 0.1117], ["O", "2i", 0.1418, 0.3043, 0.6015], ["O", "2i", 0.4095, 0.4147, 0.3936], ["O", "2i", 0.4344, 0.4323, 0.8861], ["N", "2i", 0.3186, 0.2281, 0.0985]], "relaxed_in": "r²SCAN+rVV10", "starting_structure": "a measured one from the Crystallography Open Database"}, "ground_state": {"method": "r²SCAN+rVV10", "program": "dft", "energy_above_hull_meV_per_atom": 295, "band_gap_eV": 1.16, "magnetic_order": "none"}, "notes_on_the_results": {"notes": ["Spin–orbit coupling doesn't change the gap in r²SCAN on this structure, and so is taken not to change HSE06's.", "The remaining notes are on the crystal's structure and ground state.", "Its volume ends 6% smaller than in the measured structure from which it began. The calculation leaves out thermal and zero-point expansion."]}, "run_times": {"this_property": ["HSE06 single point with band energies (44 atoms, 48 k-points, bands at 5 k-points): 36 s on 32 vCPUs (AMD EPYC).", "r²SCAN single point, 2 runs (44 atoms): 5 s (32 k-points) and 15 s (108 k-points) on 16 vCPUs (AMD EPYC).", "r²SCAN single point with band energies, 2 runs (44 atoms, 32 k-points): 12 s (bands at 39 k-points) and 20 s (bands at 106 k-points) on 16 vCPUs (AMD EPYC).", "r²SCAN+SOC single point with band energies (44 atoms, 32 k-points, with a search for the band edges over many further k-points): 25 s on 16 vCPUs (AMD EPYC).", "Together these used 40 vCPU-minutes.", "Of these, the runs added for a study of the band edges with spin–orbit coupling (methods run: r²SCAN, r²SCAN+SOC) used 21 vCPU-minutes.", "A calculation may also rest on runs that weren't added for it."]}}